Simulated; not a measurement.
{"series": "The Hf vacancy on HfSi (FeB type)", "what_changes": "the face", "about": "These values are gathered from the members' own records, and the series may have further members that aren't given here. A pair of members is compared in the methods that have both. The methods disagree on it if two put it in opposite orders, each by more than any stated margin, and it's otherwise too close to tell if one is within that margin. Signs are counted likewise. A percentage is null where the mean size is within the margin. Agreement between methods doesn't show that they're right.", "quantities": [{"quantity": "its migration barrier in the easiest direction, in eV", "methods_and_checks": ["Plane-wave DFT, on the structures of each member's meta-GGA, which began from a learned potential's search. PBEsol and RPBE are single points. A migration barrier is the highest saddle of the lowest route found on which the defect advances without end, over the lowest form that has the same atoms, which needn't lie on that route. The faces are bare and relaxed, and are ideal cuts unless a note says otherwise. A plane's energy here is the mean of an ideal cut's two sides, so a single face of another plane can be lower. This method missed its lab check. The main method differed from 11 measured barriers of a metal's own adatom, on faces of Al, Cu, Ir, Rh and W, by 22% on average (9 too high), and gave no value for 1 more. Our limit for passing is 20%. Vacancies, formation energies and compounds' faces are unchecked."], "members": [{"member": "(001)", "note": "Its cell has 96 sites. In r²SCAN the Si adatom on (001) forms for under 0.15 eV, so in equilibrium this face wouldn't stay as it was cut.", "r²SCAN": 1.91, "PBEsol": 1.76, "RPBE": 1.71}, {"member": "(110)", "note": "Its cell has 96 sites. We chose this cut among ideal ones. In r²SCAN the Hf vacancy on (110) forms for under 0.15 eV, so in equilibrium this face wouldn't stay as it was cut. In r²SCAN the Si adatom on (110) forms for under 0.15 eV, so in equilibrium this face wouldn't stay as it was cut.", "r²SCAN": 3.8, "PBEsol": 3.77, "RPBE": 3.51}, {"member": "(110), in a rearranged cut"}]}, {"quantity": "its activation energy in the easiest direction, with its effective formation from the bulk at the exact composition, in eV", "methods_and_checks": ["Plane-wave DFT, on the structures of each member's meta-GGA, which began from a learned potential's search. PBEsol and RPBE are single points. A migration barrier is the highest saddle of the lowest route found on which the defect advances without end, over the lowest form that has the same atoms, which needn't lie on that route. The faces are bare and relaxed, and are ideal cuts unless a note says otherwise. A plane's energy here is the mean of an ideal cut's two sides, so a single face of another plane can be lower. This method missed its lab check. The main method differed from 11 measured barriers of a metal's own adatom, on faces of Al, Cu, Ir, Rh and W, by 22% on average (9 too high), and gave no value for 1 more. Our limit for passing is 20%. Vacancies, formation energies and compounds' faces are unchecked."], "members": [{"member": "(001)", "note": "Its cell has 96 sites. In r²SCAN the Si adatom on (001) forms for under 0.15 eV, so in equilibrium this face wouldn't stay as it was cut.", "r²SCAN": 2.62, "PBEsol": 2.44, "RPBE": 2.31}, {"member": "(110), in a rearranged cut"}]}]}